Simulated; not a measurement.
{"formula": "Y3Pd12Al", "space_group": "P4/mmm", "property": "plasma frequency and Fermi velocity", "method": {"name": "r²SCAN", "program": "The DFT code and BoltzTraP2 26.3.1", "known_error": "In our tests on 28 metals, its plasma frequencies missed the measured ones by 13% in the median and were mostly too high, most of all in the magnets Fe and FeSn, at 1.7 and 2.6 times the measured."}, "notes": ["BoltzTraP2 interpolated the bands from 207 irreducible k-points. The sums over the Fermi surface are at 300 K, without spin–orbit coupling. The plasma frequency is Drude's, unscreened. All electrons are taken to have one mean free path λ, which isn't calculated. Correlations that make electrons heavier are left out."], "structure": {"cell": {"a": 4.072, "c": 15.936}, "sites": [["Y", "1a", 0, 0, 0], ["Y", "2g", 0, 0, 0.2586], ["Pd", "1c", 0.5, 0.5, 0], ["Pd", "1d", 0.5, 0.5, 0.5], ["Pd", "2h", 0.5, 0.5, 0.2584], ["Pd", "4i", 0, 0.5, 0.1291], ["Pd", "4i", 0, 0.5, 0.3892], ["Al", "1b", 0, 0, 0.5]], "relaxed_in": "r²SCAN", "starting_structure": "a calculated one from the Alexandria database"}, "values": {"plasma_frequency_eV": 3.45, "rms_fermi_velocity_1e5_m_per_s": 3.56, "resistivity_times_mean_free_path_1e-16_ohm_m2": 17.4, "lowest_plasma_frequency_eV": 2.83, "highest_plasma_frequency_eV": 3.72, "resistivity_times_mean_free_path_along_best_axis_1e-16_ohm_m2": 15.3, "resistivity_times_mean_free_path_along_worst_axis_1e-16_ohm_m2": 23.9}, "ground_state": {"method": "r²SCAN", "program": "dft", "energy_above_hull_meV_per_atom": 19, "magnetic_order": "none"}, "notes_on_the_results": {"notes": ["The plasma frequency is 3.72 eV in the ab plane and 2.83 along c, with a root mean square of 3.45. On their own k-mesh, these sums have 0.59 states per eV and atom at the Fermi level.", "The resistivity times λ is 15.3 × 10⁻¹⁶ Ω m² in the ab plane and 23.9 along c, with a harmonic mean of 17.4."]}, "run_times": {"this_property": ["r²SCAN single point with band energies, 5 runs (16 atoms, 196 k-points): from 8 s (bands at 40 k-points) to 50 s (bands at 320 k-points) on 16 vCPUs, summing to 2.4 min.", "BoltzTraP2, band interpolation and Boltzmann transport, 3 runs (16 atoms, 10 bands): from 4 s (40 irreducible k-points) to 5 s (207 irreducible k-points) on 4 vCPUs (AMD EPYC), summing to 14 s.", "Together these used 40 vCPU-minutes."]}}